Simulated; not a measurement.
{"formula": "Ba2YWO6", "space_group": "C2/m", "property": "Bader charges", "method": {"name": "r²SCAN+U (U = 3 eV on W), with Bader's analysis of the density", "program": "our DFT code", "known_error": "In our tests on over 100 crystals, our DFT code's and VASP's mean charges of an element differed by 0.01 e in the median, and by about 0.3 e at most, in perchlorates, where our DFT code's match a calculation with all the electrons."}, "notes": ["A Bader charge is not an oxidation state: in a salt it's usually smaller, and in an alloy it also counts how the atoms share the space.", "Our own script averages the atoms' charges, and gives any maximum of the density on a bond between two like atoms of a non-metal or metalloid to those atoms.", "The values leave out spin–orbit coupling.", "The remaining notes are on the crystal's structure and ground state.", "The gap in r²SCAN+U may be too narrow, but a U on Mo or W can also open a gap in a crystal that is really a metal.", "The magnetic orders were compared without spin–orbit coupling, which is strong on W, and can change which is lowest.", "r²SCAN+U can choose the wrong magnetic order, or give one to a crystal that really has none.", "A U can give moments to a compound with one d electron that really has none, as it does the metal SrVO₃, and VO₂, whose ions really pair."], "caution": "The crystal's structure or ground state is in some doubt; see the notes after the results.", "structure": {"cell": {"a": 8.467, "b": 8.5, "c": 5.923, "beta": 135.49}, "sites": [["Ba", "4g", 0, 0.2512, 0], ["Y", "2c", 0, 0, 0.5], ["W", "2d", 0, 0.5, 0.5], ["O", "4h", 0, 0.2623, 0.5], ["O", "4i", 0.2496, 0, 0.04], ["O", "4i", 0.2832, 0, 0.5416]], "relaxed_in": "r²SCAN+U (U = 3 eV on W)", "starting_structure": "a calculated one from the Alexandria database"}, "values": {"mean_charges_e": {"Ba": 1.58, "Y": 2.2, "W": 2.87, "O": -1.37}, "mean_basin_volumes_Å3": {"Ba": 22.8, "Y": 11.8, "W": 9.5, "O": 13.8}}, "ground_state": {"method": "r²SCAN+U", "program": "our DFT code", "energy_above_hull_meV_per_atom": 0, "magnetic_order": "antiferromagnetic"}, "notes_on_the_results": {"notes": ["The remaining notes are on the crystal's structure and ground state.", "The lowest calculated mixture of competing phases rests on the fitted energy of W, with which that metal's compounds are usually off by 0.1 eV for each of its atoms, and seldom by over 0.3. Alloys and other metal-rich compounds of W are left out in r²SCAN+U, and one of them might lower the mixture."]}, "run_times": {"this_property": ["Our DFT code, r²SCAN+U single point with Bader charges (20 atoms, 150 k-points, spin-polarised): 76 s on 16 vCPUs (AMD EPYC)."]}}